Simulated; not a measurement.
{"formula": "RaCe2Mn2O7", "space_group": "I4/mmm", "property": "band gap", "method": {"name": "HSE06, without phonons or spin–orbit coupling", "program": "dft"}, "notes": ["HSE06 exaggerates a metal's splitting of the spins, and can make a half-metal of one that really has no such gap, or no moments.", "The calculation keeps the crystal's symmetry, so it could miss a gap that needs orbitals or charges to order, or atoms to pair.", "The remaining notes are on the crystal's structure and ground state.", "Nearly all the compounds of Ra from which the hull is built are copies of like elements' compounds, so a missing competing phase is likelier than usual.", "r²SCAN+U can choose the wrong magnetic order, or give one to a crystal that really has none."], "caution": "Some of these results are doubtful; see the notes after them.", "structure": {"cell": {"a": 3.971, "c": 20.673}, "sites": [["Ra", "2a", 0, 0, 0], ["Ce", "4e", 0, 0, 0.1826], ["Mn", "4e", 0, 0, 0.3993], ["O", "2b", 0, 0, 0.5], ["O", "4e", 0, 0, 0.291], ["O", "8g", 0, 0.5, 0.1106]], "relaxed_in": "r²SCAN+U (U = 1 eV on Ce and 1.7 eV on Mn)", "starting_structure": "a guess, made by putting other elements into another crystal's structure, with its cell estimated from like compounds, by learned potentials and a fit to DFT's volumes"}, "values": {"band_gap_eV": 0.0, "gap_of_one_spin_eV": 4.36, "sizes_of_the_largest_moments_within_atomic_spheres_μB": {"Mn": 3.54, "Ce": 0.91}}, "ground_state": {"method": "r²SCAN+U", "program": "dft", "energy_above_hull_meV_per_atom": 67, "band_gap_eV": 0.0, "band_gap_with_spin_orbit_eV": 0.0, "magnetic_order": "ferromagnetic", "kind_of_order_is_decided_in_this_method": false}, "notes_on_the_results": {"notes": ["It is a half-metal in HSE06: the minority spin has a gap of 4.36 eV, with the Fermi level about 2.2 eV above the gap's lower edge.", "In r²SCAN+U it is a half-metal too.", "The remaining notes are on the crystal's structure and ground state.", "The search of magnetic orders also led to another form, with space group C2 and 13.90 Å³ per atom, which is 15 meV per atom lower, and which the energy above the hull doesn't count.", "An order of the f orbitals shifts atoms by up to 0.07 Å, which is averaged out in the structure that is given.", "The crystal comes out as a metal with its U, which suits insulators: a U favours moments, and an order of charges or orbitals that would open a gap can be missed."], "on_the_method": {"known_error": "In our tests HSE06 and r²SCAN disagreed on which magnets are half-metals, as on Co₂MnSi and Co₂FeSi, and we have no test of one spin's gap against measurement."}}, "run_times": {"this_property": ["HSE06 single point with band energies, 2 runs (12 atoms, 135 k-points, bands at 9 k-points, spin-polarised): 15 to 39 min each on 32 vCPUs (Intel Xeon).", "PBEsol+U single point, 6 runs (12 atoms, 25 k-points, spin-polarised): 43 s to 2.3 min each on 4 vCPUs (Intel Xeon), summing to 7.5 min.", "PBEsol+U search for the lowest filling of the orbitals (12 atoms, 25 k-points, spin-polarised, light settings): 2.6 min on 4 vCPUs (Intel Xeon).", "Together these used 29 vCPU-hours."]}}